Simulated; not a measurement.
{"formula": "Ca2Ni3CuSn4", "space_group": "P-4m2", "property": "electric field gradients and quadrupole couplings", "method": {"name": "r²SCAN", "program": "our DFT code", "known_error": "In our tests on 74 crystals, 83 quadrupole couplings of various elements lay typically 10% from the measured ones, and within 25% four times in five, though small ones can be far off."}, "notes": ["The gradients are for atoms at rest. Vzz is the tensor's principal value of largest size. A coupling is the size of eQVzz/h, for the isotope's tabulated quadrupole moment Q (Stone, IAEA, INDC(NDS)-0833, 2021). A site's number counts its element's sites in the structure's order.", "Spin–orbit coupling is left out, which can move the gradients at and beside Sn. In our tests it moved some heavy elements' by next to nothing, and Bi's in Bi₂Se₃ by over half."], "caution": "Some of these results are doubtful; see the notes after them.", "values": {"sites": {"Ca": {"Vzz_1e21_V_per_m2": 0.76, "asymmetry": 0.38, "isotope": "43Ca", "quadrupole_coupling_size_MHz": 0.754, "highest_NQR_line_MHz": 0.159}, "Ni1": {"Vzz_1e21_V_per_m2": null}, "Ni2": {"Vzz_1e21_V_per_m2": -1.69, "asymmetry": 0.01, "isotope": "61Ni", "quadrupole_coupling_size_MHz": 6.62, "highest_NQR_line_MHz": 3.31}, "Cu": {"Vzz_1e21_V_per_m2": 1.14, "asymmetry": 0.0, "Vzz_axis": "along c", "isotope": "63Cu", "quadrupole_coupling_size_MHz": 6.07, "highest_NQR_line_MHz": 3.04}, "Sn1": {"Vzz_1e21_V_per_m2": -9.87, "asymmetry": 0.0}, "Sn2": {"Vzz_1e21_V_per_m2": -10.7, "asymmetry": 0.0}, "Sn3": {"Vzz_1e21_V_per_m2": -2.04, "asymmetry": 0.84}}}, "structure": {"cell": {"a": 4.404, "c": 10.28}, "sites": [["Ca", "2g", 0, 0.5, 0.2425], ["Ni", "1a", 0, 0, 0], ["Ni", "2g", 0, 0.5, 0.6278], ["Cu", "1b", 0.5, 0.5, 0], ["Sn", "1c", 0.5, 0.5, 0.5], ["Sn", "1d", 0, 0, 0.5], ["Sn", "2g", 0, 0.5, 0.8714]], "relaxed_in": "r²SCAN", "starting_structure": "a calculated one from the Alexandria database"}, "ground_state": {"method": "r²SCAN", "program": "our DFT code", "energy_above_hull_meV_per_atom": 31, "magnetic_order": "none"}, "notes_on_the_results": {"notes": ["In 10²¹ V/m², Vzz comes out as +0.14 (asymmetry 0.00) at Ni1. That isn't given as a value, since it changes much with the k-points.", "By Löwdin's projections, Cu's d orbitals hold 9.74 electrons, and dxy + dx²−y² − (dxz + dyz)/2 − dz² is −0.01, with z along the axis of Vzz. These counts move charge from anions to cations, so they compare only between sites with like neighbours, and to about 0.03 electron. A positive imbalance makes Vzz more positive, but uneven p orbitals, which aren't counted, often outweigh it.", "The gradient at Ni2 is less sure than the known error says. In our repeats of gradients over 0.3 × 10²¹ V/m² that passed our other checks, our DFT code's and VASP's sizes differed by over a quarter at 17 of 48 sites of Ni and 12 of 44 of Ir, against 4% of all others.", "At Ca, Ni2, Sn1, Sn2 and Sn3, a coarser mesh of k-points may change the gradient by up to a quarter, or by 0.04 × 10²¹ V/m² where it is small.", "Where the asymmetry is near 1, Vzz's sign and axis say little."]}, "run_times": {"this_property": ["Our DFT code, r²SCAN single point with electric field gradients, 2 runs (10 atoms): 23 s (968 k-points) and 38 s (1,960 k-points) on 16 vCPUs (AMD EPYC).", "Our DFT code, r²SCAN single point (10 atoms, 432 k-points): 54 s on 4 vCPUs (AMD EPYC).", "Together these used 20 vCPU-minutes."]}}